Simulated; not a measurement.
{"formula": "Cs2MnSiSe4", "space_group": "Fddd", "property": "altermagnetism and spin splitting", "method": {"name": "r²SCAN+rVV10", "program": "dft", "known_error": "Its classing of a given order agreed with a second analysis for all 137 antiferromagnets in our tests, so it is as sure as the calculated order and structure."}, "notes": ["These values belong to the calculated collinear order, which may well not be the real one, and another order would have others.", "The remaining notes are on the crystal's structure and ground state.", "Without a U, the gap in r²SCAN+rVV10 of a compound with moments on an open d shell can be several times too narrow.", "r²SCAN+rVV10 can choose the wrong magnetic order, or give one to a crystal that really has none."], "values": {"is_altermagnet": false, "largest_spin_moment_within_a_sphere_μB": 4.21}, "structure": {"origin_choice": 2, "cell": {"a": 6.105, "b": 13.837, "c": 25.278}, "sites": [["Cs", "16g", 0.125, 0.125, 0.3025], ["Mn", "8a", 0.125, 0.125, 0.125], ["Si", "8b", 0.125, 0.125, 0.625], ["Se", "32h", 0.0957, 0.2808, 0.8232]], "relaxed_in": "r²SCAN+rVV10", "starting_structure": "a calculated one from the Alexandria database"}, "ground_state": {"method": "r²SCAN+rVV10", "program": "dft", "energy_above_hull_meV_per_atom": 14, "magnetic_order": "antiferromagnetic"}, "notes_on_the_results": {"notes": ["In the calculated order, spins are opposed in all of the Mn–Mn pairs at 6.11 Å and in 1/4 at 7.36 Å. The real crystal's pattern can be another.", "It isn't an altermagnet, since a translation takes one spin's atoms to the other's, which makes the two spins' bands the same at every k-point. None of the orders that were searched is one."]}}